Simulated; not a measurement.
{"formula": "Th7Os3", "space_group": "P6_3mc", "property": "Bader charges", "method": {"name": "r²SCAN, with Bader's analysis of the density", "program": "our DFT code", "known_error": "In our tests on over 100 crystals, our DFT code's and VASP's mean charges of an element differed by 0.01 e in the median, and by about 0.3 e at most, in perchlorates, where our DFT code's match a calculation with all the electrons."}, "notes": ["Sites are numbered by element in the order of the structure's list, and are given only where an element's atoms differ by 0.05 e or more.", "A Bader charge is not an oxidation state: in a salt it's usually smaller, and in an alloy it also counts how the atoms share the space.", "Our own script averages the atoms' charges, and gives any maximum of the density on a bond between two like atoms of a non-metal or metalloid to those atoms.", "Electrons between the atoms, as in an electride, count as an atom's unless the density has a maximum there.", "The values leave out spin–orbit coupling."], "values": {"mean_charges_e": {"Th": 0.94, "Os": -2.19}, "charges_of_unlike_sites_e": {"Th1": 0.92, "Th2": 1.06, "Th3": 0.82}, "mean_basin_volumes_Å3": {"Th": 27.3, "Os": 28.2}}, "structure": {"cell": {"a": 9.989, "c": 6.381}, "sites": [["Th", "2b", "1/3", "2/3", 0], ["Th", "6c", 0.126, 0.874, 0.2247], ["Th", "6c", 0.461, 0.539, 0.521], ["Os", "6c", 0.1867, 0.8133, 0.7653]], "relaxed_in": "r²SCAN", "starting_structure": "a calculated one from the Materials Project"}, "ground_state": {"method": "r²SCAN", "program": "our DFT code", "energy_above_hull_meV_per_atom": 0, "magnetic_order": "none"}, "run_times": {"this_property": ["Our DFT code, r²SCAN single point with Bader charges (20 atoms, 200 k-points): 35 s on 16 vCPUs (AMD EPYC)."]}}